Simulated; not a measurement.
{"formula": "CaRh2Si", "space_group": "P6_3/mmc", "property": "Bader charges", "method": {"name": "r²SCAN, with Bader's analysis of the density", "program": "our DFT code", "known_error": "In our tests on over 100 crystals, our DFT code's and VASP's mean charges of an element differed by 0.01 e in the median, and by about 0.3 e at most, in perchlorates, where our DFT code's match a calculation with all the electrons."}, "notes": ["Sites are numbered by element in the order of the structure's list, and are given only where an element's atoms differ by 0.05 e or more.", "A Bader charge is not an oxidation state: in a salt it's usually smaller, and in an alloy it also counts how the atoms share the space.", "Our own script averages the atoms' charges, and gives any maximum of the density on a bond between two like atoms of a non-metal or metalloid to those atoms.", "Electrons between the atoms, as in an electride, count as an atom's unless the density has a maximum there."], "values": {"mean_charges_e": {"Ca": 1.36, "Rh": -1.0, "Si": 0.65}, "charges_of_unlike_sites_e": {"Ca1": 1.4, "Ca2": 1.34, "Si1": 0.11, "Si2": 1.11, "Si3": 0.72}, "mean_basin_volumes_Å3": {"Ca": 12.9, "Rh": 20.7, "Si": 12.4}}, "structure": {"cell": {"a": 5.595, "c": 14.753}, "sites": [["Ca", "2c", "1/3", "2/3", 0.25], ["Ca", "4f", "1/3", "2/3", 0.0402], ["Rh", "12k", 0.1651, 0.3302, 0.6326], ["Si", "2a", 0, 0, 0], ["Si", "2b", 0, 0, 0.25], ["Si", "2d", "1/3", "2/3", 0.75]], "relaxed_in": "r²SCAN", "starting_structure": "a calculated one from the Open Quantum Materials Database"}, "ground_state": {"method": "r²SCAN", "program": "our DFT code", "energy_above_hull_meV_per_atom": 0, "magnetic_order": "none"}, "run_times": {"this_property": ["Our DFT code, r²SCAN single point with Bader charges (24 atoms, 324 k-points): 39 s on 16 vCPUs (Intel Xeon)."]}}